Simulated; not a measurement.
{"formula": "YCrSnO6", "space_group": "Cc", "property": "a calculation that gave no result", "of": {"calculation": "magnetocrystalline anisotropy", "settings": {"functional": "r2SCAN", "self-consistent": false}}, "method": {"name": "magnetocrystalline anisotropy, for the crystal as relaxed in r²SCAN+U (U = 1 eV on Cr)", "program": "dft"}, "notes": ["The remaining notes are on the crystal's structure and ground state.", "r²SCAN+U can choose the wrong magnetic order, or give one to a crystal that really has none.", "With a U, an order of the d orbitals can distort a crystal far more than it really does."], "structure": {"cell": {"a": 5.182, "b": 8.875, "c": 9.619, "beta": 90.51}, "sites": [["Y", "4a", 0, 0.0051, 0], ["Cr", "4a", 0.0004, 0.3311, 0.2506], ["Sn", "4a", 0.4901, 0.1681, 0.2478], ["O", "4a", 0.1184, 0.4821, 0.3598], ["O", "4a", 0.1503, 0.1857, 0.3591], ["O", "4a", 0.1812, 0.1759, 0.8609], ["O", "4a", 0.2841, 0.3285, 0.1383], ["O", "4a", 0.3277, 0.3064, 0.6386], ["O", "4a", 0.3453, 0.0068, 0.6381]], "relaxed_in": "r²SCAN+U (U = 1 eV on Cr)", "starting_structure": "a calculated one from the Open Quantum Materials Database"}, "ground_state": {"method": "r²SCAN+U", "program": "dft", "energy_above_hull_meV_per_atom": 173, "magnetic_order": "ferromagnetic"}, "notes_on_the_results": {"notes": ["The anisotropy is not settled, since second variation comes out unstable, and self-consistent runs alone aren't made for an order of so low a symmetry. The finest k-mesh has 75 points, with a smearing of 0.05 eV. An unstable response may be the method's fault, or the calculated collinear order may be no minimum.", "The remaining notes are on the crystal's structure and ground state.", "The crystal's relaxation began in space group P-31c with 18 atoms in the primitive cell, and didn't keep that symmetry.", "In our tests on oxides of tetravalent or pentavalent Cr, so narrow a gap in r²SCAN with a U was typically a quarter of HSE06's. So it may be several times too narrow, though the only one that we could set against measurement was too wide."]}, "run_times": {"this_calculation": ["r²SCAN single point with force-theorem magnetic anisotropy, stopped by an error, 3 runs (18 atoms, 75 k-points, spin-polarised): 56 to 97 s each on 16 vCPUs (AMD EPYC), summing to 3.7 min.", "r²SCAN single point (18 atoms, 75 k-points, spin-polarised): 29 s on 16 vCPUs (AMD EPYC).", "pymatgen, Ewald sums of magnetic dipoles: 1 s on 4 vCPUs (AMD EPYC).", "Together these used 66 vCPU-minutes."]}}